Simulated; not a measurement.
{"formula": "La2NiCu", "space_group": "Amm2", "property": "Bader charges", "method": {"name": "r²SCAN, with Bader's analysis of the density", "program": "our DFT code", "known_error": "In our tests on over 100 crystals, our DFT code's and VASP's mean charges of an element differed by 0.01 e in the median, and by about 0.3 e at most, in perchlorates, where our DFT code's match a calculation with all the electrons."}, "notes": ["A Bader charge is not an oxidation state: in a salt it's usually smaller, and in an alloy it also counts how the atoms share the space.", "Our own script averages the atoms' charges, and gives any maximum of the density on a bond between two like atoms of a non-metal or metalloid to those atoms.", "Electrons between the atoms, as in an electride, count as an atom's unless the density has a maximum there."], "values": {"mean_charges_e": {"La": 1.14, "Ni": -1.2, "Cu": -1.07}, "mean_basin_volumes_Å3": {"La": 25.6, "Ni": 22.9, "Cu": 22.3}}, "structure": {"cell": {"a": 4.493, "b": 3.868, "c": 11.086}, "sites": [["La", "2a", 0, 0, 0], ["La", "2b", 0.5, 0, 0.2678], ["Ni", "2a", 0, 0, 0.6926], ["Cu", "2b", 0.5, 0, 0.5656]], "relaxed_in": "r²SCAN", "starting_structure": "a calculated one from the Alexandria database"}, "ground_state": {"method": "r²SCAN", "program": "our DFT code", "energy_above_hull_meV_per_atom": 18, "magnetic_order": "none"}, "notes_on_the_results": {"notes": ["The remaining notes are on the crystal's structure and ground state.", "Another structure of this formula, one from Alexandria in space group P2_1/m, lies 6 meV per atom below the crystal."]}, "run_times": {"this_property": ["Our DFT code, r²SCAN single point with Bader charges (4 atoms, 2,160 k-points): 78 s on 4 vCPUs (AMD EPYC)."]}}